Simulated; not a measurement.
{"formula": "Ca3Ge4", "space_group": "P6_3/m", "property": "point defect", "of": {"defect": "Ge vacancy", "site": ["Ge", "12i", 0.0897, 0.3462, 0.1049]}, "method": {"name": "HSE06 supercell at one k-point, with the atoms held where r²SCAN left them after a search in PBEsol, and corrected for its size", "program": "VASP 6.6.1, with our DFT code for the band gap and the permittivities, and pydefect 0.10.1 for the correction"}, "notes": ["VASP then ran HSE06 on one of the defect's structures and on the perfect cell, with the atoms held. Those are the states that were stable in r²SCAN or might become so, and the hybrid hasn't tested any other charge. The valence-band top is the perfect cell's highest level, moved by r²SCAN's step from its k-point to the true top, and the gap of 0.7 eV is HSE06's by our DFT code."], "caution": "Some of these results are doubtful; see the notes after them.", "structure": {"cell": {"a": 8.711, "c": 15.166}, "sites": [["Ca", "2a", 0, 0, 0.25], ["Ca", "2b", 0, 0, 0], ["Ca", "2c", "1/3", "2/3", 0.25], ["Ca", "12i", 0.0914, 0.4252, 0.5997], ["Ge", "2d", "2/3", "1/3", 0.25], ["Ge", "4f", "1/3", "2/3", 0.0526], ["Ge", "6h", 0.3697, 0.0563, 0.25], ["Ge", "12i", 0.0897, 0.3462, 0.1049]], "relaxed_in": "r²SCAN", "starting_structure": "a calculated one from the Materials Project"}, "values": {"host_band_gap_eV": 0.7, "stable_charges": [0], "further_charges_may_be_stable": true, "transition_levels": []}, "ground_state": {"method": "r²SCAN", "program": "our DFT code", "energy_above_hull_meV_per_atom": 13, "magnetic_order": "none"}, "notes_on_the_results": {"notes": ["Charges from +2 to −2 were calculated, in a supercell of 126 atoms whose images lie 15.1 Å apart. There, at one mean-value k-point, away from Γ, VASP relaxed 15 defect structures with PBEsol, and then, with r²SCAN, the best at each charge that the defect held. A relaxation stops, often at its first step in the second functional, once it is predicted to gain under 4 meV more in the first or 8 meV in the second, and that gain is counted. One that runs out of steps may have up to 50 meV left. The size correction (after Kumagai and Oba) uses a static permittivity of 26 to 30 by axis, from our DFT code's perturbation theory with r²SCAN. That functional gives this crystal a direct gap of only 0.53 eV, so the permittivity is a rough one, from a coarse k-mesh that avoids the points of high symmetry. Of three sites it is on the one that is lowest at a charge of 0, by 0.01 and 0.21 eV in PBEsol. Its other charges were started only there, and on another site its levels may differ. Of the four sites that Ge has, only three were calculated.", "The defect seems to be neutral at every Fermi level, with no level found in the gap. No positive state was found to be stable in the gap. No negative state was found to be stable in the gap.", "Counting from the valence-band top, the study from r²SCAN's energies, in the same gap, has no level in the gap.", "At a charge of 0, its 2 nearest Ge (at first 2.49 to 2.65 Å away) move by up to 0.2 Å inwards, and its nearest Ca (at first 2.98 Å away) moves about 0.15 Å inwards.", "The study in r²SCAN has these doubts, which the hybrid hasn't tested. A separate search, for the crystal's doping limits, found this defect lower, with a formation energy at the valence-band top of 1.49 eV at a charge of −1 and 1.91 eV at −2, though perhaps on another site. So a stable charge or a level may be missing or wrong here.", "The remaining notes are on the crystal's structure and ground state.", "Learned potentials relaxed some other structures of this formula and put them higher, and DFT didn't calculate them, so one may still be lower.", "In r²SCAN, a gap as narrow as this crystal's is often half the real one, or less."], "on_the_method": {"known_error": "This sort of defect wasn't checked systematically, but donors' levels deeper than 0.1 eV were 0.3 eV from measured ones on average, and anion vacancies' 0.5 eV."}}, "run_times": {"this_property": ["Our DFT code, r²SCAN single point (42 atoms, 18 k-points): 36 s on 4 vCPUs (Intel Xeon).", "Our DFT code, HSE06 single point with band energies (42 atoms, 2×2×2 k-mesh, bands at 3 k-points): 6.2 min on 32 vCPUs (Intel Xeon).", "Our DFT code, r²SCAN single point with band energies (42 atoms, 32 k-points, bands at 4 k-points): 17 s on 16 vCPUs (AMD EPYC).", "Our DFT code, r²SCAN DFPT permittivity and Born charges with their ground state (42 atoms, 18 k-points): 22 min on 16 vCPUs (AMD EPYC).", "Our DFT code, r²SCAN DFPT Γ-point phonons with their ground state (42 atoms, 18 k-points): 5.1 h on 16 vCPUs (AMD EPYC).", "pydefect, finite-size charge corrections, 12 runs: 2 to 3 s each on 4 vCPUs (AMD EPYC), summing to 29 s.", "Its runs, timed or not, include those on the perfect crystal, and the semilocal search for the defect's structures."]}}